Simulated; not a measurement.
{"formula": "KTlSe", "space_group": "P2_1/m", "property": "refractive index and optical absorption", "method": {"name": "r²SCAN+rVV10 by independent particles, moved to HSE06's gap, without excitons, local fields, phonons or spin–orbit coupling", "program": "dft", "known_error": "In our tests on 54 crystals with direct gaps over 1.2 eV, it missed the refractive index measured below the gap by 3% on average, while Abbe numbers were about a quarter too high, and absorption near the edge was often only half the measured."}, "notes": ["If p, d or f levels of Tl form a band edge, spin–orbit coupling mixes them, which can brighten a weak or forbidden transition, though not one that parity forbids, and can shrink the spread between polarisations.", "The onsets share the error of HSE06's gap. In our tests on 150 semiconductors to which it gave 1 to 4 eV, HSE06 missed the measured gap by 0.3 eV on average, and was up to about 1 eV too narrow in ionic ones.", "Coordinates of k are in the reciprocal axes of the conventional cell.", "The remaining notes are on the crystal's structure and ground state.", "The gap in r²SCAN+rVV10 is typically 20 to 30% too narrow, by our tests.", "With spin–orbit coupling a gap in r²SCAN+rVV10 is usually too narrow, so it needn't be nearer the real one than the gap without."], "caution": "Some of these results are doubtful; see the notes after them.", "structure": {"cell": {"a": 6.293, "b": 4.579, "c": 7.654, "beta": 113.88}, "sites": [["K", "2e", 0.2113, 0.25, 0.4018], ["Tl", "2e", 0.2161, 0.25, 0.9247], ["Se", "2e", 0.6452, 0.25, 0.2698]], "relaxed_in": "r²SCAN+rVV10", "starting_structure": "a calculated one from the Open Quantum Materials Database"}, "values": {"refractive_index_at_long_wavelengths": 2.46, "electronic_permittivity": 6.07, "refractive_index_at_589_nm": 2.82, "refractive_index_at_589_nm_by_polarisation": {"at 40° from c": 2.69, "along b": 2.82, "at 16° from a": 2.92}, "birefringence_at_long_wavelengths": 0.044, "birefringence_at_589_nm": 0.233, "abbe_number": null, "onset_of_direct_absorption_at_1_per_μm_eV": 2.24, "onset_above_band_gap_eV": 0.24, "onset_of_direct_absorption_at_10_per_μm_eV": 2.82, "direct_absorption_at_589_nm_per_μm": 0, "efficiency_of_an_ideal_solar_cell_0.5_μm_thick_by_direct_absorption_percent": 15.5}, "ground_state": {"method": "r²SCAN+rVV10", "program": "dft", "energy_above_hull_meV_per_atom": 0, "magnetic_order": "none"}, "notes_on_the_results": {"notes": ["Every transition is moved up by 0.32 eV, which makes the least direct gap 2.19 eV, as in HSE06. The band gap in HSE06 is 2.00 eV, and without phonons nothing is absorbed between the two.", "The transition across r²SCAN+rVV10's least direct gap, at a point near k = (0.15, 0, 0.2), is weak: its Kane energy 2|p|²/m is 0.53 eV, as a mean over polarisations. The first transition at that point whose mean Kane energy is 1 eV or more lies 0.90 eV higher.", "Some polarisation reaches 1 per μm at 2.20 eV, and at 2.73 eV all of them do, a spread of 0.54 eV. The first polarisation lies at 23° from a and the last at 41° from c, 84° apart.", "Up to 9 eV, the mean ε₂, smoothed by 0.1 eV, has a peak of 12 at 4.4 eV.", "The mean index rises by 0.3285 from 656 to 486 nm, for an Abbe number of 5.5, which doesn't count, since the crystal absorbs at or near those wavelengths.", "Sunlight (AM1.5G) offers 14.7 mA/cm² above the band gap of 2.00 eV, of which a film 500 nm thick on a mirror, with no reflection at its front, absorbs 10.0 by direct transitions. With only the radiative loss of a perfect absorber with that gap, a film's efficiency would be 15.5%.", "Spin–orbit coupling, which is left out, narrows the least direct gap by 0.10 eV, and may move the onsets by as much. The absorption at 589 nm could then be much stronger."]}, "run_times": {"this_property": ["HSE06 single point with band energies (6 atoms, 48 k-points, bands at 8 k-points): 16 s on 16 vCPUs (Intel Xeon).", "r²SCAN+rVV10 single point with independent-particle optics (6 atoms, 72 k-points, 36-point k-mesh for the optics, 74 bands, k·p interpolation between the k-points): 42 s on 4 vCPUs (Intel Xeon).", "r²SCAN+rVV10 single point with independent-particle optics (6 atoms, 72 k-points, 1 k-point for the optics, 13 empty bands): 18 s on 4 vCPUs (Intel Xeon).", "Together these used 8.3 vCPU-minutes."]}}